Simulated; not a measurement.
{"formula": "La2ScPd4Ga3", "space_group": "P-4m2", "property": "orbital make-up of the electronic states", "method": {"name": "r²SCAN, with Löwdin's projections of the states", "program": "our DFT code", "known_error": "In our tests on 61 crystals, our DFT code and VASP agreed within 0.05 eV on a centre and 1 point on a share nine times in ten, but another choice of orbitals often changes a share by 10 to 60% of itself, and typically moves a centre by 0.1 eV, or by 0.3 for an early metal's d and 0.7 for a metal's p."}, "notes": ["Our DFT code projects the states on free atoms' orbitals, made orthogonal by Löwdin's method, and our own script averages over energy, so counts and shares are approximate.", "A shell's centre is the mean energy of the middle 80% of its filled states, over all its element's atoms, and its marks are the means around their 10% and 90% points. Its count includes its share of the bonds, so a formally empty shell has one too.", "Energies are from the Fermi level, and states are counted down to −12 eV, or −17 for La 5d, Sc 3d, Ga 4s and Ga 4p. A shell may have gaps between its marks, so its centre is a mean and needn't be a level. Weight in a distant band can pull a mark far out, and the centre too.", "Densities of states are of both spins, and are converged to about 5%, except beside narrow peaks and in dips. Those at the Fermi level are averaged over about 0.1 eV, so beside a steep edge they take in its tail.", "The rest of the states lies in shells that aren't named, such as most elements' outer s, or in no orbital, as between the atoms. Most metals' empty p shells aren't projected on, so their neighbours' counts and shares take in part of that weight.", "The d shells of La and Sc are wide enough to take in part of the neighbours' states, so their weight in the filled states and at the Fermi level can be too high.", "The f shell of La is empty in the free atom, so its count is mixed in from other states, and its weight in the filled states and at the Fermi level depends much on the projection."], "values": {"filled_shells": {"La 5d": {"electrons_per_atom": 2.0, "centre_eV": -2.25, "lower_mark_eV": -6.0, "upper_mark_eV": -0.2}, "La 4f": {"electrons_per_atom": 0.2, "centre_eV": -1.89, "lower_mark_eV": -4.4, "upper_mark_eV": -0.2}, "Sc 3d": {"electrons_per_atom": 1.7, "centre_eV": -2.03, "lower_mark_eV": -4.8, "upper_mark_eV": -0.2}, "Pd 4d": {"electrons_per_atom": 9.2, "centre_eV": -3.5, "lower_mark_eV": -4.5, "upper_mark_eV": -2.4}, "Ga 4s": {"electrons_per_atom": 1.2, "centre_eV": -6.58, "lower_mark_eV": -7.8, "upper_mark_eV": -1.8}, "Ga 4p": {"electrons_per_atom": 2.2, "centre_eV": -2.46, "lower_mark_eV": -4.6, "upper_mark_eV": -0.3}}, "states_at_the_fermi_level_per_eV_per_atom": 0.65, "mean_states_per_eV_per_atom_in_ranges_from_the_fermi_level": {"−1.5 to 0 eV": 0.51, "−0.3 to 0 eV": 0.78, "0 to 0.3 eV": 0.6, "0 to 1.5 eV": 0.67}, "shares_at_the_fermi_level_percent": {"Ga 4p": 30, "La 5d": 27, "Pd 4d": 16, "Sc 3d": 13, "La 4f": 3, "Ga 4s": 2, "the rest": 8}, "states_at_the_fermi_level_per_eV_per_atom_of_its_element": {"La 5d": 0.89, "La 4f": 0.095, "Sc 3d": 0.84, "Pd 4d": 0.27, "Ga 4s": 0.046, "Ga 4p": 0.65}}, "structure": {"cell": {"a": 4.281, "c": 11.037}, "sites": [["La", "2g", 0, 0.5, 0.2634], ["Sc", "1a", 0, 0, 0], ["Pd", "1c", 0.5, 0.5, 0.5], ["Pd", "1d", 0, 0, 0.5], ["Pd", "2g", 0, 0.5, 0.8527], ["Ga", "1b", 0.5, 0.5, 0], ["Ga", "2g", 0, 0.5, 0.622]], "relaxed_in": "r²SCAN", "starting_structure": "a calculated one from the Alexandria database"}, "ground_state": {"method": "r²SCAN", "program": "our DFT code", "energy_above_hull_meV_per_atom": 31, "magnetic_order": "none"}, "notes_on_the_results": {"notes": ["Within 1.5 eV of the Fermi level the density of states, per eV and atom and averaged over about 0.1 eV, is highest (1.07) at +0.55 eV. It stays above half of that from −0.62 to +0.78 eV. Within 1.5 eV of the Fermi level it is lowest (0.25) at −1.25 eV."]}, "run_times": {"this_property": ["Our DFT code, r²SCAN single point with density of states (10 atoms, 256 k-points, 1,350-point k-mesh for the density of states): 37 s on 16 vCPUs (AMD EPYC)."]}}